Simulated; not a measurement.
{"material": "amorphous SiO₂/largely crystalline HfO₂ with an oxide layer of 75% Zr and 25% Sr", "family": "dipole layers between amorphous silica and largely crystalline hafnia", "design": {"dopant": "Sr", "codopant": "Zr", "share": 75}, "added_cations_1e14_per_cm2": {"Sr": 1.81, "Zr": 5.44}, "method": "Learned potentials made this structure. NEP89 quenched the two films, and PET-MAD relaxed them, and then, with every mass set to 25 u, melted the middle of the stack at 5000 K, held it at 3200 K for 4.5 ps, cooled it to 1400 K in 9 ps and then to 100 K, and relaxed it. r²SCAN at 500 eV (PAW, Γ point, dipole correction) then relaxed it for up to 12 steps, towards 0.12 eV/Å. Atoms tagged 0 stayed where the potentials put them, and those tagged 2 moved as one body. The undoped stacks' and crystalline oxides' values were calculated beforehand in the DFT code, with the same PAW files. A threshold shift is the vacuum step of a blank, which is the same stack with a layer of HfO₂, less this stack's.", "check_against_measurements": "This method missed its check: for six elements, differences between mean shifts were 0.32 V off, where 0.25 was allowed and predicting no change gives 0.44. That supports a large change's direction, and not its size. The other quantities are unchecked. Measured with Sr alone, in other stacks: the most negative of five caps of unknown dose (Kirsch et al., Applied Physics Letters, 2008), whose shifts were 0.25 to 0.6 V in size (Sivasubramani et al., VLSI Symposium 2007). No measured shift was compared for Zr.", "limits": "There is no silicon channel, gate metal or fixed charge, and the layer was put at the interface by hand. The potentials have no explicit long-range electrostatics. PET-MAD's energies favour large dipoles more than r²SCAN's do, so it probably exaggerates differences between layers. The slab's free faces can set its gap. The melt's height is fixed by an assumed volume for each oxide, which the added thickness mostly repeats.", "note": "This is one small glass. Its step scatters from glass to glass by 0.6 to 1.2 V, depending on the layer, so only the mean of many is a prediction. A state's shares are as the DFT code divides it among the atoms, and another division would give other shares.", "zero_of_the_shifts": "The blank only adds HfO₂ to HfO₂, which should shift nothing, yet its vacuum step lies 0.26 ± 0.05 V from that of the stack with no layer, for an unknown cause. So the zero of these shifts is unsure by about that much, and those from the blank were mostly more negative than the measured ones.", "threshold_shift_of_all_cells_V": {"mean": -0.429, "standard_error": 0.064, "cells": 127, "mean_from_the_stack_with_no_layer": -0.161}, "left_out_of_the_mean_because": "the gap was under 0.2 eV", "r2SCAN": {"vacuum_step_hafnia_less_silica_eV": -3.516, "slab_gap_eV": 0.05, "highest_filled_state_shares": {"O": 0.95, "Si": 0.05, "Hf": 0.0, "Zr": 0.0, "Sr": 0.0}, "lowest_empty_state_shares": {"O": 0.36, "Si": 0.01, "Hf": 0.34, "Zr": 0.29, "Sr": 0.0}, "threshold_shift_V": 2.151, "largest_force_left_eV_per_angstrom": 0.105, "dopants": {"Sr": {"effective_coordination_number": 5.86, "oxygen_bond_angstrom": 2.592, "share_of_its_oxygens_on_Si": 0.43, "share_of_its_oxygens_on_Hf": 0.5}, "Zr": {"effective_coordination_number": 4.97, "oxygen_bond_angstrom": 2.068, "share_of_its_oxygens_on_Si": 0.58, "share_of_its_oxygens_on_Hf": 0.38}}, "Si_O_Si_bridges": 40, "oxygens_on_one_Si": 16, "O_O_bonds": 0}, "structure_from_the_learned_potentials": {"cell_angstrom": [10.5, 10.5, 29.0], "elements": "O O O O O Si Si O Si Si Si Si O O O O O O Si O O O Si O Si Si O Si Si O O O O O O Si O O O O Si O O O O Si Si Si O O O Si Si Si O O O O O O O Si O O O Si O O Si Si O O Hf O O O Hf Hf O O O O Hf O O Hf O O Hf O Hf O O O Hf O O O O O Hf Hf O O O O O O O Hf O O O O O O O Hf Hf Hf Hf O O O O O Hf O O Hf Hf O O Hf Hf O O Hf Hf O Hf Hf O O Zr O O O O Zr O Zr O Zr Zr O O O Zr Sr O Sr O O O O", "tags": "0001110111010010110000111011001110100011000101001010110000100111100011111221121121211121112222111222211222222112111211222111222222121121121112211111111111111111111111", "positions_angstrom": [[0.65, 7.372, 8.59], [7.923, 1.244, 8.819], [8.606, 9.774, 5.806], [2.599, 5.306, 13.73], [4.132, 0.788, 11.948], [8.11, 6.341, 9.865], [7.054, 9.508, 6.249], [6.847, 5.907, 10.859], [8.221, 2.806, 9.158], [6.061, 4.429, 10.998], [3.577, 5.791, 7.181], [3.531, 7.971, 11.743], [9.646, 9.429, 8.114], [1.666, 3.479, 5.254], [8.806, 7.774, 10.052], [0.365, 2.667, 7.352], [8.621, 1.274, 18.224], [10.176, 3.548, 12.136], [6.63, 6.561, 6.984], [2.725, 1.775, 6.876], [2.504, 6.864, 6.582], [7.392, 6.573, 8.429], [3.762, 1.179, 13.464], [9.71, 2.881, 9.786], [7.48, 0.367, 13.444], [6.426, 0.661, 8.556], [5.573, 0.404, 9.878], [0.698, 4.083, 15.648], [10.016, 9.482, 6.546], [9.395, 3.806, 5.481], [9.367, 5.328, 10.189], [7.736, 4.718, 15.053], [6.532, 10.374, 12.277], [0.58, 0.2, 6.363], [0.879, 0.632, 12.342], [1.262, 1.297, 7.365], [8.175, 3.65, 7.794], [7.003, 2.709, 5.555], [4.457, 4.478, 10.545], [3.102, 2.67, 13.555], [0.353, 3.848, 6.206], [1.536, 0.612, 8.794], [5.041, 6.431, 7.273], [5.202, 1.332, 14.291], [3.737, 4.37, 6.435], [3.25, 4.027, 14.438], [5.783, 1.675, 5.864], [3.136, 2.977, 5.87], [10.177, 8.022, 16.148], [4.432, 2.27, 5.137], [4.918, 8.694, 11.28], [7.929, 3.869, 6.208], [2.984, 5.202, 10.19], [0.993, 9.578, 11.936], [6.676, 9.743, 7.822], [6.801, 7.912, 6.079], [5.627, 1.62, 7.499], [6.175, 0.134, 5.422], [6.117, 4.158, 12.604], [0.434, 5.36, 6.822], [0.163, 8.031, 6.129], [10.11, 8.459, 9.324], [0.135, 9.226, 10.64], [2.334, 3.875, 15.824], [3.105, 6.638, 10.951], [0.928, 6.899, 7.035], [2.892, 5.455, 8.612], [7.207, 5.324, 6.097], [5.24, 10.305, 11.308], [10.393, 4.11, 10.627], [1.508, 4.492, 10.508], [0.203, 2.891, 14.712], [8.833, 6.234, 15.833], [1.558, 0.338, 21.85], [10.302, 8.444, 23.86], [6.871, 6.459, 19.882], [6.675, 7.873, 18.11], [3.305, 1.755, 22.333], [3.381, 9.422, 19.483], [0.045, 4.276, 19.813], [6.807, 0.385, 23.805], [0.003, 3.947, 17.073], [10.303, 7.004, 22.336], [4.758, 4.28, 14.959], [5.336, 1.112, 18.156], [8.769, 5.492, 19.715], [5.054, 8.118, 22.046], [4.821, 6.74, 18.16], [1.568, 0.248, 19.637], [2.653, 8.132, 15.915], [5.055, 9.591, 23.435], [8.566, 5.59, 21.851], [3.304, 0.386, 23.806], [8.551, 8.116, 22.049], [10.127, 2.668, 18.593], [3.302, 1.386, 20.187], [8.3, 3.81, 18.796], [6.801, 8.444, 23.863], [5.054, 2.87, 22.043], [6.806, 5.634, 23.805], [5.055, 4.341, 23.434], [1.592, 5.591, 19.793], [1.289, 1.575, 18.139], [10.307, 5.635, 23.81], [3.305, 5.636, 23.808], [3.305, 8.446, 23.861], [8.566, 0.338, 21.851], [1.557, 5.588, 21.851], [10.307, 0.384, 23.808], [10.347, 8.095, 18.274], [9.072, 6.389, 17.941], [8.555, 2.867, 22.048], [3.272, 6.853, 20.223], [10.356, 9.509, 19.784], [8.461, 8.954, 18.189], [1.554, 8.116, 22.05], [6.586, 2.205, 16.314], [3.237, 8.026, 18.039], [3.303, 7.006, 22.335], [6.802, 7.005, 22.336], [1.555, 9.591, 23.436], [2.872, 0.011, 14.113], [6.834, 1.474, 20.198], [1.594, 6.804, 18.16], [5.059, 0.342, 21.85], [10.306, 3.194, 23.858], [8.555, 9.59, 23.435], [6.803, 3.195, 23.859], [1.557, 2.867, 22.046], [1.557, 4.34, 23.435], [8.484, 10.415, 19.724], [3.307, 3.194, 23.86], [6.614, 9.36, 19.779], [4.847, 5.462, 19.716], [6.804, 1.757, 22.335], [10.299, 6.865, 20.163], [5.557, 3.93, 18.696], [8.558, 4.34, 23.435], [4.997, 0.079, 19.827], [3.524, 0.751, 16.45], [6.865, 2.495, 18.354], [10.306, 1.754, 22.334], [5.056, 5.591, 21.849], [3.106, 4.395, 19.513], [1.893, 7.086, 14.361], [8.989, 10.392, 13.006], [0.373, 5.622, 15.138], [7.28, 10.085, 14.884], [2.467, 9.13, 11.533], [9.387, 9.102, 14.593], [7.07, 7.104, 16.345], [5.478, 0.397, 16.201], [0.106, 0.164, 15.231], [6.508, 3.3, 14.474], [10.085, 1.874, 13.172], [0.674, 8.545, 13.33], [10.314, 1.48, 20.261], [3.63, 7.605, 13.33], [1.907, 10.212, 15.87], [3.417, 2.768, 17.849], [5.235, 9.11, 17.29], [6.146, 6.631, 13.838], [8.534, 7.335, 14.157], [1.505, 9.42, 17.848], [7.858, 1.962, 13.562], [6.99, 3.385, 10.136]]}, "structure_after_r2SCAN": {"cell_angstrom": [10.5, 10.5, 29.0], "elements": "O O O O O Si Si O Si Si Si Si O O O O O O Si O O O Si O Si Si O Si Si O O O O O O Si O O O O Si O O O O Si Si Si O O O Si Si Si O O O O O O O Si O O O Si O O Si Si O O Hf O O O Hf Hf O O O O Hf O O Hf O O Hf O Hf O O O Hf O O O O O Hf Hf O O O O O O O Hf O O O O O O O Hf Hf Hf Hf O O O O O Hf O O Hf Hf O O Hf Hf O O Hf Hf O Hf Hf O O Zr O O O O Zr O Zr O Zr Zr O O O Zr Sr O Sr O O O O", "tags": "0001110111010010110000111011001110100011000101001010110000100111100011111221121121211121112222111222211222222112111211222111222222121121121112211111111111111111111111", "positions_angstrom": [[0.65, 7.372, 8.59], [7.923, 1.244, 8.819], [8.606, 9.774, 5.806], [2.988, 5.533, 13.877], [4.257, 0.87, 11.954], [8.166, 6.37, 9.819], [7.054, 9.508, 6.249], [6.917, 5.951, 10.868], [8.244, 2.801, 9.146], [6.099, 4.466, 10.975], [3.577, 5.791, 7.181], [3.602, 8.07, 11.619], [9.646, 9.429, 8.114], [1.666, 3.479, 5.254], [8.831, 7.803, 10.058], [0.365, 2.667, 7.352], [8.889, 1.464, 18.142], [10.196, 3.663, 12.113], [6.63, 6.561, 6.984], [2.725, 1.775, 6.876], [2.504, 6.864, 6.582], [7.392, 6.573, 8.429], [3.913, 1.351, 13.446], [9.721, 2.891, 9.802], [7.587, 0.485, 13.399], [6.426, 0.661, 8.556], [5.605, 0.459, 9.892], [0.807, 4.248, 15.517], [10.016, 9.482, 6.546], [9.395, 3.806, 5.481], [9.407, 5.352, 10.115], [7.899, 4.928, 14.949], [6.628, 10.368, 12.285], [0.58, 0.2, 6.363], [1.001, 0.758, 12.208], [1.262, 1.297, 7.365], [8.175, 3.65, 7.794], [7.003, 2.709, 5.555], [4.507, 4.53, 10.534], [3.298, 2.866, 13.525], [0.353, 3.848, 6.206], [1.536, 0.612, 8.794], [5.041, 6.431, 7.273], [5.37, 1.44, 14.245], [3.737, 4.37, 6.435], [3.452, 4.15, 14.518], [5.783, 1.675, 5.864], [3.136, 2.977, 5.87], [10.396, 8.205, 16.071], [4.432, 2.27, 5.137], [5.055, 8.724, 11.235], [7.929, 3.869, 6.208], [3.017, 5.232, 10.182], [1.141, 9.712, 11.79], [6.676, 9.743, 7.822], [6.801, 7.912, 6.079], [5.627, 1.62, 7.499], [6.175, 0.134, 5.422], [6.151, 4.285, 12.602], [0.434, 5.36, 6.822], [0.163, 8.031, 6.129], [10.146, 8.487, 9.309], [0.171, 9.219, 10.643], [2.416, 3.997, 15.818], [3.172, 6.684, 10.933], [0.928, 6.899, 7.035], [2.892, 5.455, 8.612], [7.207, 5.324, 6.097], [5.329, 10.354, 11.313], [10.427, 4.146, 10.584], [1.546, 4.547, 10.536], [0.392, 3.04, 14.577], [9.015, 6.408, 15.739], [1.832, 0.555, 21.754], [10.576, 8.66, 23.764], [7.14, 6.668, 19.806], [6.933, 8.059, 18.057], [3.579, 1.971, 22.238], [3.617, 9.638, 19.383], [0.362, 4.512, 19.617], [7.081, 0.602, 23.709], [-0.038, 4.136, 16.873], [10.577, 7.22, 22.241], [4.908, 4.165, 15.199], [5.605, 1.321, 18.082], [9.052, 5.69, 19.622], [5.328, 8.334, 21.951], [5.06, 6.951, 18.081], [1.821, 0.475, 19.525], [2.87, 8.435, 15.847], [5.329, 9.808, 23.339], [8.84, 5.806, 21.755], [3.578, 0.602, 23.711], [8.825, 8.332, 21.953], [10.38, 2.878, 18.465], [3.561, 1.6, 20.088], [8.552, 3.962, 18.851], [7.075, 8.66, 23.767], [5.328, 3.086, 21.947], [7.08, 5.851, 23.71], [5.329, 4.557, 23.338], [1.89, 5.838, 19.688], [1.528, 1.768, 17.963], [10.581, 5.851, 23.714], [3.579, 5.852, 23.712], [3.579, 8.662, 23.765], [8.84, 0.554, 21.755], [1.831, 5.804, 21.755], [10.581, 0.6, 23.712], [10.594, 8.297, 18.189], [9.314, 6.582, 17.866], [8.829, 3.083, 21.952], [3.553, 7.054, 20.166], [10.607, 9.734, 19.709], [8.711, 9.155, 18.133], [1.828, 8.333, 21.954], [6.889, 2.345, 16.237], [3.514, 8.284, 17.874], [3.577, 7.222, 22.24], [7.076, 7.222, 22.241], [1.829, 9.807, 23.34], [2.939, 0.251, 14.087], [7.096, 1.677, 20.113], [1.874, 7.03, 18.055], [5.333, 0.559, 21.754], [10.58, 3.41, 23.762], [8.829, 9.806, 23.34], [7.077, 3.412, 23.764], [1.831, 3.083, 21.951], [1.831, 4.556, 23.34], [8.732, 10.614, 19.637], [3.581, 3.411, 23.764], [6.876, 9.564, 19.738], [5.116, 5.671, 19.613], [7.078, 1.973, 22.239], [10.576, 7.083, 20.077], [5.846, 4.141, 18.603], [8.832, 4.556, 23.339], [5.248, 0.271, 19.725], [3.779, 0.905, 16.409], [7.133, 2.686, 18.263], [10.58, 1.97, 22.238], [5.33, 5.807, 21.753], [3.378, 4.626, 19.362], [2.105, 7.299, 14.342], [9.091, 10.52, 12.927], [0.563, 5.796, 15.004], [7.43, 10.226, 14.852], [2.6, 9.262, 11.315], [9.64, 9.265, 14.477], [7.334, 7.336, 16.307], [5.751, 0.567, 16.125], [0.247, 0.378, 15.115], [6.688, 3.482, 14.442], [10.212, 1.959, 13.097], [0.875, 8.716, 13.239], [10.624, 1.729, 20.16], [3.707, 7.844, 13.225], [2.063, 10.528, 15.864], [3.73, 2.993, 17.705], [5.483, 9.32, 17.286], [6.542, 6.94, 13.207], [8.749, 7.503, 14.057], [1.717, 9.633, 17.792], [7.946, 2.082, 13.488], [7.026, 3.407, 10.153]]}, "run_times": ["melt and quench of 2 cells with the learned potential PET-MAD, 64 runs (166 atoms): 2,000 to 5,212 s each on 4 vCPUs (AMD EPYC, Intel Xeon).", "r²SCAN relaxation, 128 runs (166 atoms): 101 to 847 s each on 16 vCPUs (AMD EPYC, Intel Xeon).", "HSE06 single point, 4 runs (166 atoms): 490 to 643 s each on 16 vCPUs (AMD EPYC)."]}